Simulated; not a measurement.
{"formula": "Mg6Ag5Al", "space_group": "Immm", "property": "plasma frequency and Fermi velocity", "method": {"name": "r²SCAN", "program": "The DFT code and BoltzTraP2 26.3.1", "known_error": "In our tests on 28 metals, its plasma frequencies missed the measured ones by 13% in the median and were mostly too high, most of all in the magnets Fe and FeSn, at 1.7 and 2.6 times the measured."}, "notes": ["BoltzTraP2 interpolated the bands from 8410 irreducible k-points. The sums over the Fermi surface are at 300 K, without spin–orbit coupling. The plasma frequency is Drude's, unscreened. All electrons are taken to have one mean free path λ, which isn't calculated. Correlations that make electrons heavier are left out."], "structure": {"cell": {"a": 4.64, "b": 6.708, "c": 13.995}, "sites": [["Mg", "4g", 0, 0.2418, 0], ["Mg", "8l", 0, 0.2536, 0.3302], ["Ag", "2b", 0, 0.5, 0.5], ["Ag", "4i", 0, 0, 0.1666], ["Ag", "4j", 0.5, 0, 0.3394], ["Al", "2c", 0.5, 0.5, 0]], "relaxed_in": "r²SCAN", "starting_structure": "a calculated one from the Alexandria database"}, "values": {"plasma_frequency_eV": 6.93, "rms_fermi_velocity_1e5_m_per_s": 11.4, "resistivity_times_mean_free_path_1e-16_ohm_m2": 12.0, "lowest_plasma_frequency_eV": 6.55, "highest_plasma_frequency_eV": 7.28, "resistivity_times_mean_free_path_along_best_axis_1e-16_ohm_m2": 10.7, "resistivity_times_mean_free_path_along_worst_axis_1e-16_ohm_m2": 13.5}, "ground_state": {"method": "r²SCAN", "program": "dft", "energy_above_hull_meV_per_atom": 24, "magnetic_order": "none"}, "notes_on_the_results": {"notes": ["The plasma frequency is 7.28 eV along a, 6.95 along b and 6.55 along c, with a root mean square of 6.93. On their own k-mesh, these sums have 0.26 states per eV and atom at the Fermi level.", "The resistivity times λ is 10.7 × 10⁻¹⁶ Ω m² along a, 12.3 along b and 13.5 along c, with a harmonic mean of 12.0."]}, "run_times": {"this_property": ["r²SCAN single point with band energies, 21 runs (12 atoms, 192 k-points): from 9 s (bands at 65 k-points) to 32 s (bands at 1,051 k-points) on 16 vCPUs (AMD EPYC), summing to 8.4 min.", "BoltzTraP2, band interpolation and Boltzmann transport, 5 runs (12 atoms): from 15 s (9 bands, 159 irreducible k-points) to 64 s (9 bands, 2,800 irreducible k-points) on 4 vCPUs (AMD EPYC), summing to 2.2 min.", "BoltzTraP2, band interpolation and Boltzmann transport (12 atoms, 9 bands, 8,410 irreducible k-points): 7.5 min on 32 vCPUs (AMD EPYC).", "Together these used 6.4 vCPU-hours."]}}